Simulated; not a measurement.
{"formula": "NiPd(BO3)2", "space_group": "R-3", "property": "effective masses", "method": {"name": "r²SCAN+U without spin–orbit coupling or phonons, as the bare bands' conductivity masses, averaged over each edge's carriers at 300 K", "program": "The DFT code and BoltzTraP2 26.3.1"}, "notes": ["A carrier's mass is the harmonic mean over directions.", "The distance to the next band is the least at one k-point, among the states within 0.1 eV of the edge.", "The masses are averaged over magnetic domains.", "The moments are held in their order, which a real crystal may have lost at 300 K. Another order, even of nearly the same energy, can halve or double a heavy mass.", "These masses can depend strongly on the U, and with the same U two codes differed by a quarter in one of our tests. Real carriers in such a crystal may hop as small polarons, which are left out.", "The remaining notes are on the crystal's structure and ground state.", "In our tests on oxides of divalent Mn or Ni, the gap in r²SCAN with a U was mostly too narrow, by up to 1.8 eV.", "r²SCAN+U can choose the wrong magnetic order, or give one to a crystal that really has none."], "caution": "Some of these results are doubtful; see the notes after them.", "values": {"electron_mass_mₑ": 7.0, "electron_masses_by_direction_mₑ": {"in the ab plane": 6.5, "along c": 8.2}, "electron_density_of_states_mass_mₑ": 13, "effective_density_of_conduction_states_at_300_K_per_cm3": 1.2e+21, "distance_to_the_next_conduction_band_of_its_spin_eV": 0.0, "hole_mass_mₑ": 2.8, "hole_masses_by_direction_mₑ": {"in the ab plane": 3.9, "along c": 1.8}, "hole_density_of_states_mass_mₑ": 10, "effective_density_of_valence_states_at_300_K_per_cm3": 7.9e+20, "distance_to_the_next_valence_band_of_its_spin_eV": 0.0}, "structure": {"cell": {"a": 4.63, "c": 14.526}, "sites": [["Ni", "3a", 0, 0, 0], ["Pd", "3b", 0, 0, 0.5], ["B", "6c", 0, 0, 0.2454], ["O", "18f", 0.003, 0.298, 0.2477]], "relaxed_in": "r²SCAN+U (U = 2.4 eV on Ni)", "starting_structure": "a guess, made by putting other elements into another crystal's structure, and relaxing or resizing it with learned potentials"}, "ground_state": {"method": "r²SCAN+U", "program": "dft", "energy_above_hull_meV_per_atom": 0, "magnetic_order": "antiferromagnetic"}, "notes_on_the_results": {"notes": ["The magnetic cell is twice as large as the crystal's primitive cell. That folds the bands, so the next band can be the same one, brought from another wavevector."], "on_the_method": {"known_error": "We have no test on magnets or on bands as narrow as its electrons', whose masses depend strongly on the functional and the U, and whose real carriers often hop as small polarons."}}, "run_times": {"this_property": ["r²SCAN+U single point with band energies, 6 runs (20 atoms, 256 k-points, spin-polarised): from 29 s (bands at 2 k-points) to 76 s (bands at 320 k-points) on 16 vCPUs (AMD EPYC), summing to 4.6 min.", "BoltzTraP2, band interpolation and Boltzmann transport (20 atoms, 18 bands, 591 irreducible k-points): 32 s on 4 vCPUs (AMD EPYC).", "Together these used 76 vCPU-minutes."]}}